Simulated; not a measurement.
{"formula": "Fr2NaAl3F12", "space_group": "R-3m", "property": "electric field gradients and quadrupole couplings", "method": {"name": "r²SCAN", "program": "dft", "known_error": "In our tests on 74 crystals, 83 quadrupole couplings of various elements lay typically 10% from the measured ones, and within 25% four times in five, though small ones can be far off."}, "notes": ["The gradients are for atoms at rest. Vzz is the tensor's principal value of largest size. A coupling is the size of eQVzz/h, for the isotope's tabulated quadrupole moment Q (Stone, IAEA, INDC(NDS)-0833, 2021). A site's number counts its element's sites in the structure's order.", "We haven't compared a gradient at Fr with measurement, so the known error doesn't cover it.", "The values leave out spin–orbit coupling.", "The remaining notes are on the crystal's structure and ground state.", "Nearly all the compounds of Fr from which the hull is built are copies of like elements' compounds, so a missing competing phase is likelier than usual.", "The gap of a halide in r²SCAN is typically 25 to 35% too narrow, by our tests."], "structure": {"cell": {"a": 7.041, "c": 18.478}, "sites": [["Fr", "6c", 0, 0, 0.3784], ["Na", "3a", 0, 0, 0], ["Al", "9d", 0.5, 0, 0.5], ["F", "18h", 0.1246, 0.8754, 0.1742], ["F", "18h", 0.1519, 0.8481, 0.928]], "relaxed_in": "r²SCAN", "starting_structure": "a guess, made by putting other elements into another crystal's structure, with its cell estimated from like compounds, by learned potentials and a fit to DFT's volumes"}, "values": {"sites": {"Fr": {"Vzz_1e21_V_per_m2": -2.76, "asymmetry": 0.0}, "Na": {"Vzz_1e21_V_per_m2": -0.169, "asymmetry": 0.0, "isotope": "23Na", "quadrupole_coupling_size_MHz": 0.425, "highest_NQR_line_MHz": 0.212}, "Al": {"Vzz_1e21_V_per_m2": -2.81, "asymmetry": 0.07, "Vzz_axis": "towards a neighbouring F", "isotope": "27Al", "quadrupole_coupling_size_MHz": 9.97, "highest_NQR_line_MHz": 2.99}, "F1": {"Vzz_1e21_V_per_m2": 10.1, "asymmetry": 0.35}, "F2": {"Vzz_1e21_V_per_m2": 6.62, "asymmetry": 0.01}}}, "ground_state": {"method": "r²SCAN", "program": "dft", "energy_above_hull_meV_per_atom": 0, "magnetic_order": "none"}, "notes_on_the_results": {"notes": ["Among the atoms of Al, Vzz lies along 3 different directions.", "By Löwdin's projections, Al's p orbital along the axis of Vzz holds 0.38 electrons, and the two across it 0.37 each on average. These counts move charge from anions to cations, so they compare only between sites with like neighbours, and to about 0.03 electron. In our tests an imbalance of under 0.2 electron followed the gradient poorly."]}, "run_times": {"this_property": ["r²SCAN single point with electric field gradients (18 atoms, 162 k-points): 27 s on 4 vCPUs (Intel Xeon).", "r²SCAN single point (18 atoms, 162 k-points): 51 s on 4 vCPUs (Intel Xeon).", "Together these used 5.2 vCPU-minutes."]}}